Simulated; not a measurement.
{"formula": "DyCu2In", "space_group": "Fm-3m", "property": "orbital make-up of the electronic states", "method": {"name": "r²SCAN, with Löwdin's projections of the states", "program": "our DFT code", "known_error": "In our tests on 61 crystals, our DFT code and VASP agreed within 0.05 eV on a centre and 1 point on a share nine times in ten, but another choice of orbitals often changes a share by 10 to 60% of itself, and typically moves a centre by 0.1 eV, or by 0.3 for an early metal's d and 0.7 for a metal's p."}, "notes": ["Our DFT code projects the states on free atoms' orbitals, made orthogonal by Löwdin's method, and our own script averages over energy, so counts and shares are approximate.", "A shell's centre is the mean energy of the middle 80% of its filled states, over all its element's atoms, and its marks are the means around their 10% and 90% points. Its count includes its share of the bonds, so a formally empty shell has one too.", "Energies are from the Fermi level, and states are counted down to −12 eV, or −17 for Dy 5d, In 5s and In 5p. A shell may have gaps between its marks, so its centre is a mean and needn't be a level. Weight in a distant band can pull a mark far out, and the centre too.", "Densities of states are of both spins, and are converged to about 5%, except beside narrow peaks and in dips. Those at the Fermi level are averaged over about 0.1 eV, so beside a steep edge they take in its tail.", "The rest of the states lies in shells that aren't named, such as most elements' outer s, or in no orbital, as between the atoms. Most metals' empty p shells aren't projected on, so their neighbours' counts and shares take in part of that weight.", "The d shell of Dy is wide enough to take in part of the neighbours' states, so its weight in the filled states and at the Fermi level can be too high.", "These states are calculated without spin–orbit coupling, which would split In 5p.", "The remaining notes are on the crystal's structure and ground state.", "Dy is calculated as trivalent, with its 4f electrons held in the core, so their moment and levels are left out. Its PAW file is pslibrary's, regenerated with an added f projector that was set by agreement with VASP."], "values": {"filled_shells": {"Dy 5d": {"electrons_per_atom": 2.6, "centre_eV": -2.36, "lower_mark_eV": -5.6, "upper_mark_eV": -0.3}, "Cu 3d": {"electrons_per_atom": 9.7, "centre_eV": -3.04, "lower_mark_eV": -3.7, "upper_mark_eV": -2.3}, "In 5s": {"electrons_per_atom": 1.2, "centre_eV": -6.13, "lower_mark_eV": -7.8, "upper_mark_eV": -2.1}, "In 5p": {"electrons_per_atom": 2.7, "centre_eV": -2.58, "lower_mark_eV": -5.1, "upper_mark_eV": -0.5}}, "states_at_the_fermi_level_per_eV_per_atom": 0.32, "mean_states_per_eV_per_atom_in_ranges_from_the_fermi_level": {"−1.5 to 0 eV": 0.5, "−0.3 to 0 eV": 0.39, "0 to 0.3 eV": 0.26, "0 to 1.5 eV": 0.25}, "shares_at_the_fermi_level_percent": {"Dy 5d": 49, "In 5p": 25, "Cu 3d": 13, "In 5s": 1, "the rest": 12}, "states_at_the_fermi_level_per_eV_per_atom_of_its_element": {"Dy 5d": 0.64, "Cu 3d": 0.085, "In 5s": 0.015, "In 5p": 0.32}}, "structure": {"cell": {"a": 6.571}, "sites": [["Dy", "4a", 0, 0, 0], ["Cu", "8c", 0.25, 0.25, 0.25], ["In", "4b", 0.5, 0.5, 0.5]], "relaxed_in": "r²SCAN", "starting_structure": "a measured one from the Crystallography Open Database"}, "ground_state": {"method": "r²SCAN", "program": "our DFT code", "energy_above_hull_meV_per_atom": 30, "magnetic_order_without_4f_moments": "none"}, "notes_on_the_results": {"notes": ["Within 1.5 eV of the Fermi level the density of states, per eV and atom and averaged over about 0.1 eV, is highest (0.64) at −0.50 eV. Within 1.5 eV of the Fermi level it is lowest (0.18) at +0.55 eV."]}, "run_times": {"this_property": ["Our DFT code, r²SCAN single point with density of states (4 atoms, 9×9×9 k-mesh, 17×17×17 k-mesh for the density of states): 14 s on 4 vCPUs (AMD EPYC)."]}}